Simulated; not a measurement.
{"material": "Au(111) on RuB₂(210) (ruthenium diboride structure)", "family": "metal films on borides", "design": {"metal": "Au(111)", "substrate": "RuB2(210)"}, "interface": "Au(111) on RuB₂(210) (ruthenium diboride structure)", "metal_structure": "fcc", "model": "A clean film on a clean face, at 0 K. It is strained to a common cell with at least six of its atoms to a layer, and never to a smaller one or a multiple of that, even where the two lattices match, so it usually meets the face at many different sites. The work of adhesion is the work to part them, or twice the metal's surface energy if that is less. The contact angle follows from it by the Young–Dupré equation.", "method": "r²SCAN+rVV10 with PAW at 450 eV, in the DFT code. The learned potential PET-MAD searched for the face's reconstruction and the film's placing, and DFT relaxed the lowest that it found, with the ceramic's lower half held and the film's outer layers rigid. There is no dipole correction. Each material's crystal and surface energy, and an insulator's band edges, were calculated once beforehand, and aren't among this design's timed runs.", "check_against_measurements": {"summary": "The work of adhesion was compared with published wetting, mostly read at second hand (Samsonov 1973, Passerone 2006 and 2007, and others). Nearly all is of liquid drops, whose works were divided by 0.78, the median ratio of the liquids' measured tensions to the calculated surface energies. On 18 pairs, changes were 1.21 J/m² off, against 1.36 for predicting none. All 18 were calculated to wet fully, though 13 were measured at over 90°, perhaps on oxidised faces. Each value is then twice the metal's surface energy, whatever the substrate. With one disputed pair, Cu on TiB₂, the method is no better than predicting no change. The height is unchecked. Those pairs are all on TiB₂, ZrB₂ and HfB₂, so the other borides are unchecked, as are films of Sb, Bi and compounds.", "properties": {"work of adhesion": {"bar": "missed, with an error in a change of 1.21 J/m² where at most 0.45 was allowed, and 55% of signs right where 80% were needed", "least_change_taken_as_resolved": "1.3 J/m²"}}}, "work_of_adhesion_J_per_m2": 2.45, "work_to_part_J_per_m2": 2.53, "work_to_part_before_sides_relax_J_per_m2": 3.13, "work_to_part_by_PET_MAD_J_per_m2": 2.04, "given_back_as_sides_relax_J_per_m2": {"film": 0.48, "ceramic": 0.12}, "contact_angle_degrees": 0, "metal_surface_energy_J_per_m2": 1.22, "ceramic_surface_energy_mean_of_both_faces_J_per_m2": 2.87, "first_layer_above_highest_ceramic_atom_angstrom": 1.39, "first_layer_to_nearest_ceramic_atom": {"Au–B": {"least_angstrom": 2.14, "mean_angstrom": 2.43, "film_atoms": 16, "film_atoms_near_the_least": 11, "near_means_within_angstrom": 0.35}, "Au–Ru": {"least_angstrom": 2.65, "mean_angstrom": 2.88, "film_atoms": 16, "film_atoms_near_the_least": 14, "near_means_within_angstrom": 0.35}}, "in_the_top_angstrom_of_a_cell_of_the_bare_face": "4 B and 2 Ru", "area_angstrom2": 117.4, "film_principal_strains": [0.0437, -0.0342], "angle_as_laid_between_film_shortest_in_plane_bond_and_face_shortest_repeat_degrees": 0.0, "k_mesh": [3, 2, 1], "crystals": ["RuB₂ is indexed in Pmmn, with a = 2.862 Å, b = 4.634 Å, c = 4.035 Å, as DFT relaxed it. It started from the Crystallography Open Database's entry 1510818, which PET-MAD relaxed first."], "structure_relaxed_by_PET_MAD": {"cell_angstrom": [[-9.7, 0.0, 0.0], [0.0, -12.104, 0.0], [0.0, 0.0, 27.796]], "elements": ["B", "B", "B", "Ru", "Ru", "Ru", "B", "B", "B", "B", "B", "B", "Ru", "Ru", "Ru", "B", "B", "B", "B", "B", "B", "Ru", "Ru", "Ru", "B", "B", "B", "B", "B", "B", "Ru", "Ru", "Ru", "B", "B", "B", "B", "B", "B", "Ru", "Ru", "Ru", "B", "B", "B", "B", "B", "B", "Ru", "Ru", "Ru", "B", "B", "B", "B", "B", "B", "Ru", "Ru", "Ru", "B", "B", "B", "B", "B", "B", "Ru", "Ru", "Ru", "B", "B", "B", "B", "B", "B", "Ru", "Ru", "Ru", "B", "B", "B", "B", "B", "B", "Ru", "Ru", "Ru", "B", "B", "B", "B", "B", "B", "Ru", "Ru", "Ru", "B", "B", "B", "B", "B", "B", "Ru", "Ru", "Ru", "B", "B", "B", "Au", "Au", "Au", "Au", "Au", "Au", "Au", "Au", "Au", "Au", "Au", "Au", "Au", "Au", "Au", "Au", "Au", "Au", "Au", "Au", "Au", "Au", "Au", "Au", "Au", "Au", "Au", "Au", "Au", "Au", "Au", "Au", "Au", "Au", "Au", "Au", "Au", "Au", "Au", "Au", "Au", "Au", "Au", "Au", "Au", "Au", "Au", "Au", "Au", "Au", "Au", "Au", "Au", "Au", "Au", "Au", "Au", "Au", "Au", "Au", "Au", "Au", "Au", "Au"], "positions_angstrom": [[-7.988, -6.57, 5.5], [-7.988, -2.535, 5.5], [-7.988, -10.605, 5.5], [-8.776, -4.585, 5.869], [-8.776, -0.55, 5.869], [-8.776, -8.62, 5.869], [-9.63, -6.558, 5.984], [-9.63, -2.523, 5.984], [-9.63, -10.592, 5.984], [-5.334, -5.461, 6.213], [-5.334, -1.426, 6.213], [-5.334, -9.496, 6.213], [-6.236, -7.429, 6.396], [-6.236, -3.394, 6.396], [-6.236, -11.463, 6.396], [-7.038, -5.455, 6.495], [-7.038, -1.42, 6.495], [-7.038, -9.49, 6.495], [-2.745, -6.593, 6.889], [-2.745, -2.558, 6.889], [-2.745, -10.628, 6.889], [-3.625, -4.629, 7.104], [-3.625, -0.594, 7.104], [-3.625, -8.664, 7.104], [-4.446, -6.606, 7.191], [-4.446, -2.571, 7.191], [-4.446, -10.64, 7.191], [-0.1, -5.469, 7.428], [-0.1, -1.434, 7.428], [-0.1, -9.504, 7.428], [-1.004, -7.451, 7.597], [-1.004, -3.416, 7.597], [-1.004, -11.486, 7.597], [-1.827, -5.467, 7.948], [-1.827, -1.432, 7.948], [-1.827, -9.502, 7.948], [-7.137, -6.598, 8.132], [-7.137, -2.563, 8.132], [-7.137, -10.633, 8.132], [-7.993, -4.637, 8.489], [-7.993, -0.603, 8.489], [-7.993, -8.672, 8.489], [-8.879, -6.591, 8.654], [-8.879, -2.556, 8.654], [-8.879, -10.626, 8.654], [-4.507, -5.498, 8.816], [-4.507, -1.463, 8.816], [-4.507, -9.532, 8.816], [-5.375, -7.454, 9.084], [-5.375, -3.419, 9.084], [-5.375, -11.488, 9.084], [-6.242, -5.498, 9.351], [-6.242, -1.463, 9.351], [-6.242, -9.532, 9.351], [-1.871, -6.607, 9.499], [-1.871, -2.572, 9.499], [-1.871, -10.642, 9.499], [-2.723, -4.65, 9.808], [-2.723, -0.623, 9.836], [-2.722, -8.695, 9.819], [-3.602, -6.613, 10.021], [-3.613, -2.58, 10.05], [-3.608, -10.658, 10.046], [-8.928, -5.514, 10.193], [-8.933, -1.477, 10.203], [-8.932, -9.549, 10.194], [-0.121, -7.476, 10.362], [-0.126, -3.433, 10.371], [-0.121, -11.504, 10.387], [-0.965, -5.52, 10.717], [-0.974, -1.478, 10.749], [-0.974, -9.552, 10.742], [-6.291, -6.643, 10.884], [-6.294, -2.602, 10.878], [-6.285, -10.675, 10.907], [-7.145, -4.68, 11.196], [-7.138, -0.636, 11.202], [-7.147, -8.703, 11.183], [-8.032, -6.637, 11.431], [-8.04, -2.604, 11.426], [-8.022, -10.674, 11.441], [-3.629, -5.538, 11.586], [-3.648, -1.506, 11.648], [-3.638, -9.587, 11.608], [-4.487, -7.51, 11.753], [-4.523, -3.483, 11.796], [-4.512, -11.551, 11.787], [-5.346, -5.544, 11.958], [-5.376, -1.495, 12.018], [-5.353, -9.563, 11.985], [-1.033, -6.668, 12.248], [-1.044, -2.619, 12.287], [-1.047, -10.689, 12.305], [-1.87, -4.708, 12.499], [-1.896, -0.651, 12.564], [-1.9, -8.722, 12.526], [-2.765, -6.673, 12.677], [-2.768, -2.664, 12.723], [-2.792, -10.692, 12.766], [-8.13, -5.592, 12.985], [-8.082, -1.541, 12.976], [-8.122, -9.596, 12.945], [-9.019, -7.566, 13.029], [-9.022, -3.509, 13.039], [-8.996, -11.577, 13.045], [-0.123, -5.575, 13.392], [-0.09, -1.528, 13.401], [-0.114, -9.583, 13.421], [-13.159, -12.948, 15.037], [-10.687, -11.601, 15.28], [-13.327, -15.725, 14.545], [-10.614, -14.548, 15.266], [-17.776, -12.937, 15.394], [-15.476, -11.426, 14.37], [-13.41, -19.312, 14.545], [-10.988, -17.477, 15.203], [-17.726, -15.93, 15.56], [-15.766, -14.188, 13.998], [-13.073, -22.196, 14.809], [-10.668, -20.556, 15.171], [-17.375, -18.922, 15.325], [-15.866, -17.049, 13.866], [-17.809, -22.076, 15.307], [-15.858, -20.71, 13.796], [-14.792, -12.934, 17.349], [-12.457, -11.396, 17.512], [-14.91, -16.064, 16.82], [-12.535, -14.586, 17.424], [-10.008, -13.0, 17.63], [-17.164, -11.401, 17.615], [-14.881, -19.039, 16.891], [-12.59, -17.535, 17.479], [-10.044, -16.05, 17.593], [-17.115, -14.414, 17.695], [-14.822, -21.991, 17.127], [-12.496, -20.468, 17.393], [-10.011, -18.997, 17.452], [-17.158, -17.531, 17.708], [-10.008, -22.02, 17.557], [-17.208, -20.539, 17.579], [-16.506, -12.954, 19.928], [-14.081, -11.44, 19.928], [-16.506, -15.98, 19.928], [-14.081, -14.467, 19.928], [-11.656, -12.954, 19.928], [-9.231, -11.44, 19.928], [-16.506, -19.006, 19.928], [-14.081, -17.493, 19.928], [-11.656, -15.98, 19.928], [-9.231, -14.467, 19.928], [-16.506, -22.032, 19.928], [-14.081, -20.519, 19.928], [-11.656, -19.006, 19.928], [-9.231, -17.493, 19.928], [-11.656, -22.032, 19.928], [-9.231, -20.519, 19.928], [-13.272, -12.954, 22.296], [-10.847, -11.44, 22.296], [-13.272, -15.98, 22.296], [-10.847, -14.467, 22.296], [-18.122, -12.954, 22.296], [-15.697, -11.44, 22.296], [-13.272, -19.006, 22.296], [-10.847, -17.493, 22.296], [-18.122, -15.98, 22.296], [-15.697, -14.467, 22.296], [-13.272, -22.032, 22.296], [-10.847, -20.519, 22.296], [-18.122, -19.006, 22.296], [-15.697, -17.493, 22.296], [-18.122, -22.032, 22.296], [-15.697, -20.519, 22.296]]}, "structure_relaxed_by_DFT": {"cell_angstrom": [[-9.7, 0.0, 0.0], [0.0, -12.104, 0.0], [0.0, 0.0, 27.796]], "elements": ["B", "B", "B", "Ru", "Ru", "Ru", "B", "B", "B", "B", "B", "B", "Ru", "Ru", "Ru", "B", "B", "B", "B", "B", "B", "Ru", "Ru", "Ru", "B", "B", "B", "B", "B", "B", "Ru", "Ru", "Ru", "B", "B", "B", "B", "B", "B", "Ru", "Ru", "Ru", "B", "B", "B", "B", "B", "B", "Ru", "Ru", "Ru", "B", "B", "B", "B", "B", "B", "Ru", "Ru", "Ru", "B", "B", "B", "B", "B", "B", "Ru", "Ru", "Ru", "B", "B", "B", "B", "B", "B", "Ru", "Ru", "Ru", "B", "B", "B", "B", "B", "B", "Ru", "Ru", "Ru", "B", "B", "B", "B", "B", "B", "Ru", "Ru", "Ru", "B", "B", "B", "B", "B", "B", "Ru", "Ru", "Ru", "B", "B", "B", "Au", "Au", "Au", "Au", "Au", "Au", "Au", "Au", "Au", "Au", "Au", "Au", "Au", "Au", "Au", "Au", "Au", "Au", "Au", "Au", "Au", "Au", "Au", "Au", "Au", "Au", "Au", "Au", "Au", "Au", "Au", "Au", "Au", "Au", "Au", "Au", "Au", "Au", "Au", "Au", "Au", "Au", "Au", "Au", "Au", "Au", "Au", "Au", "Au", "Au", "Au", "Au", "Au", "Au", "Au", "Au", "Au", "Au", "Au", "Au", "Au", "Au", "Au", "Au"], "positions_angstrom": [[-7.988, -6.57, 5.5], [-7.988, -2.535, 5.5], [-7.988, -10.605, 5.5], [-8.776, -4.585, 5.869], [-8.776, -0.55, 5.869], [-8.776, -8.62, 5.869], [-9.63, -6.558, 5.984], [-9.63, -2.523, 5.984], [-9.63, -10.592, 5.984], [-5.334, -5.461, 6.213], [-5.334, -1.426, 6.213], [-5.334, -9.496, 6.213], [-6.236, -7.429, 6.396], [-6.236, -3.394, 6.396], [-6.236, -11.463, 6.396], [-7.038, -5.455, 6.495], [-7.038, -1.42, 6.495], [-7.038, -9.49, 6.495], [-2.745, -6.593, 6.889], [-2.745, -2.558, 6.889], [-2.745, -10.628, 6.889], [-3.625, -4.629, 7.104], [-3.625, -0.594, 7.104], [-3.625, -8.664, 7.104], [-4.446, -6.606, 7.191], [-4.446, -2.571, 7.191], [-4.446, -10.64, 7.191], [-0.1, -5.469, 7.428], [-0.1, -1.434, 7.428], [-0.1, -9.504, 7.428], [-1.004, -7.451, 7.597], [-1.004, -3.416, 7.597], [-1.004, -11.486, 7.597], [-1.827, -5.467, 7.948], [-1.827, -1.432, 7.948], [-1.827, -9.502, 7.948], [-7.137, -6.598, 8.132], [-7.137, -2.563, 8.132], [-7.137, -10.633, 8.132], [-7.993, -4.637, 8.489], [-7.993, -0.603, 8.489], [-7.993, -8.672, 8.489], [-8.879, -6.591, 8.654], [-8.879, -2.556, 8.654], [-8.879, -10.626, 8.654], [-4.507, -5.498, 8.816], [-4.507, -1.463, 8.816], [-4.507, -9.532, 8.816], [-5.375, -7.454, 9.084], [-5.375, -3.419, 9.084], [-5.375, -11.488, 9.084], [-6.242, -5.498, 9.351], [-6.242, -1.463, 9.351], [-6.242, -9.532, 9.351], [-1.871, -6.607, 9.499], [-1.871, -2.572, 9.499], [-1.871, -10.642, 9.499], [-2.722, -4.64, 9.781], [-2.728, -0.61, 9.797], [-2.728, -8.684, 9.789], [-3.597, -6.601, 10.012], [-3.606, -2.564, 10.038], [-3.607, -10.648, 10.038], [-8.913, -5.515, 10.196], [-8.921, -1.478, 10.2], [-8.918, -9.55, 10.2], [-0.117, -7.473, 10.375], [-0.123, -3.432, 10.378], [-0.116, -11.504, 10.398], [-0.954, -5.509, 10.696], [-0.968, -1.468, 10.718], [-0.964, -9.543, 10.721], [-6.273, -6.63, 10.889], [-6.281, -2.588, 10.879], [-6.274, -10.659, 10.903], [-7.13, -4.666, 11.204], [-7.129, -0.616, 11.198], [-7.139, -8.688, 11.191], [-8.01, -6.621, 11.428], [-8.016, -2.59, 11.421], [-8.004, -10.657, 11.442], [-3.622, -5.506, 11.57], [-3.656, -1.476, 11.628], [-3.638, -9.554, 11.589], [-4.446, -7.482, 11.754], [-4.494, -3.453, 11.765], [-4.491, -11.529, 11.796], [-5.333, -5.536, 11.99], [-5.384, -1.49, 12.067], [-5.346, -9.557, 12.025], [-1.037, -6.639, 12.236], [-1.046, -2.593, 12.252], [-1.052, -10.666, 12.289], [-1.841, -4.666, 12.446], [-1.88, -0.614, 12.488], [-1.879, -8.689, 12.449], [-2.758, -6.612, 12.716], [-2.766, -2.599, 12.75], [-2.785, -10.638, 12.772], [-8.101, -5.588, 12.996], [-8.067, -1.531, 12.967], [-8.107, -9.593, 12.955], [-9.021, -7.538, 13.011], [-9.017, -3.481, 13.013], [-9.008, -11.566, 13.023], [-0.104, -5.561, 13.379], [-0.088, -1.511, 13.382], [-0.113, -9.578, 13.434], [-13.031, -12.95, 14.96], [-10.669, -11.46, 15.227], [-13.268, -15.749, 14.539], [-10.629, -14.5, 15.226], [-17.758, -12.925, 15.308], [-15.356, -11.46, 14.52], [-13.505, -19.093, 14.589], [-11.018, -17.451, 15.17], [-17.739, -15.922, 15.454], [-15.692, -14.234, 14.068], [-13.085, -22.032, 14.787], [-10.695, -20.471, 15.114], [-17.358, -18.989, 15.268], [-15.773, -17.122, 13.928], [-17.75, -22.076, 15.254], [-15.758, -20.775, 13.837], [-14.792, -12.896, 17.183], [-12.448, -11.389, 17.426], [-14.925, -16.078, 16.715], [-12.564, -14.602, 17.376], [-9.996, -12.982, 17.513], [-17.167, -11.419, 17.528], [-14.884, -19.055, 17.007], [-12.594, -17.518, 17.412], [-10.026, -16.029, 17.487], [-17.087, -14.419, 17.57], [-14.818, -21.977, 17.112], [-12.476, -20.448, 17.339], [-9.984, -18.965, 17.348], [-17.163, -17.509, 17.582], [-10.001, -21.997, 17.457], [-17.221, -20.544, 17.508], [-16.504, -12.956, 19.772], [-14.079, -11.443, 19.772], [-16.504, -15.982, 19.772], [-14.079, -14.469, 19.772], [-11.654, -12.956, 19.772], [-9.229, -11.443, 19.772], [-16.504, -19.008, 19.772], [-14.079, -17.495, 19.772], [-11.654, -15.982, 19.772], [-9.229, -14.469, 19.772], [-16.504, -22.034, 19.772], [-14.079, -20.521, 19.772], [-11.654, -19.008, 19.772], [-9.229, -17.495, 19.772], [-11.654, -22.034, 19.772], [-9.229, -20.521, 19.772], [-13.271, -12.956, 22.139], [-10.846, -11.443, 22.139], [-13.271, -15.982, 22.139], [-10.846, -14.469, 22.139], [-18.121, -12.956, 22.139], [-15.696, -11.443, 22.139], [-13.271, -19.008, 22.139], [-10.846, -17.495, 22.139], [-18.121, -15.982, 22.139], [-15.696, -14.469, 22.139], [-13.271, -22.034, 22.139], [-10.846, -20.521, 22.139], [-18.121, -19.008, 22.139], [-15.696, -17.495, 22.139], [-18.121, -22.034, 22.139], [-15.696, -20.521, 22.139]]}, "work_of_adhesion_is_capped": "The calculated work to part is larger than the metal's own work of cohesion, so the work of adhesion is the latter. The work to part is the interface's, and a margin of under about 0.1 J/m² doesn't settle which would break first.", "notes_on_the_results": {"warnings": ["In every placing that PET-MAD tried, some atom left its layer, so this interface is not abrupt."]}, "run_times": ["search of a film's placings with PET-MAD (172 atoms): 181 s on 16 vCPUs (AMD EPYC).", "r²SCAN+rVV10 relaxation of a slab, 5 runs (64 to 172 atoms): 64 to 1,479 s each on 16 vCPUs (AMD EPYC, Intel Xeon)."]}